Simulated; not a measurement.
{"formula": "Na3SbSe4", "space_group": "I-43m", "property": "band gap", "method": {"name": "HSE06, without phonons or spin–orbit coupling, but for the values that name the coupling", "program": "dft", "known_error": "In our tests on 150 semiconductors to which it gave 1 to 4 eV, HSE06 missed the measured gap by 0.3 eV on average, and was up to about 1 eV too narrow in ionic ones."}, "notes": ["The change that spin–orbit coupling makes to the gap is from HSE06 made self-consistent with it.", "In our tests on 16 gaps under 4 eV, HSE06 with the coupling was 0.2 eV narrower than measured on average, and it can be 1 eV narrower in an ionic crystal."], "values": {"band_gap_eV": 1.93, "gap_type": "direct", "valence_top_at": "H", "conduction_bottom_at": "H", "least_direct_gap_eV": 1.93, "band_gap_with_spin_orbit_eV": 1.87, "least_direct_gap_with_spin_orbit_eV": 1.87}, "structure": {"cell": {"a": 7.425}, "sites": [["Na", "6b", 0, 0.5, 0.5], ["Sb", "2a", 0, 0, 0], ["Se", "8c", 0.1936, 0.1936, 0.1936]], "relaxed_in": "r²SCAN+rVV10", "starting_structure": "a measured one from the Crystallography Open Database"}, "ground_state": {"method": "r²SCAN+rVV10", "program": "dft", "energy_above_hull_meV_per_atom": 0, "band_gap_eV": 1.37, "band_gap_with_spin_orbit_eV": 1.32, "magnetic_order": "none"}, "run_times": {"this_property": ["HSE06 single point with band energies, 2 runs (8 atoms): 16 s (3×3×3 k-mesh, bands at 1 k-point) and 42 s (5×5×5 k-mesh, bands at 2 k-points) on 16 vCPUs.", "HSE06+SOC single point with band energies (8 atoms, 3×3×3 k-mesh, bands at 1 k-point): 96 s on 16 vCPUs (AMD EPYC).", "Together these used 41 vCPU-minutes."]}}